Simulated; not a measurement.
{"series": "Knocking O off bare bixbyite In₂O₃(111), from atom 117", "what_changes": "the kick's angle from the normal, at one azimuth", "about": "These values are gathered from the members' own records, and the series may have further members that aren't given here. A pair of members is compared in the methods that have both. The methods disagree on it if two put it in opposite orders, each by more than any stated margin, and it's otherwise too close to tell if one is within that margin. Signs are counted likewise. A percentage is null where the mean size is within the margin. Agreement between methods doesn't show that they're right.", "quantities": [{"quantity": "the least kick that takes it off, in eV", "methods_and_checks": ["Molecular dynamics in r²SCAN in VASP, on few k-points, with each threshold found to within 3%. Where surfaces are compared, each has one site, chosen for its few bonds to the host, and beside a foreign atom if any is. It needn't be the easiest site. A group's atoms all get the same velocity, and the threshold for a recoil of just one of them could be quite different. A sample was searched again in other functionals. Three thresholds in r²SCAN were checked against electron-beam damage. A threshold's largest part is the energy to free an atom, which was checked by 24 elements' cohesive energies, without zero-point or spin–orbit terms. In r²SCAN those are a mean of 0.36 eV (6%) off, and the differences between elements 0.51 eV (25%), of which 94% have the right sign. The three thresholds meet the marks that were set beforehand, and those differences miss theirs, of 20%. Neither check has a surface of this sort, so it's unchecked."], "members": [{"member": "0°", "note": "Its own record lists doubts.", "r²SCAN": 6.38}, {"member": "25°", "note": "Its own record lists doubts.", "r²SCAN": 6.83}, {"member": "50°", "note": "After a weaker kick it comes back while moving fast sideways, and might then bounce off. Its own record lists doubts.", "r²SCAN": 7.64}]}, {"quantity": "the frozen removal energy, in eV", "methods_and_checks": ["In VASP, on few k-points. The energy to take the kicked atoms far away with every atom frozen, theirs and the slab's, as single points on the r²SCAN structure. The slab and the free atoms are each neutral, and each the lowest that a few starting spins led to. The other methods start from r²SCAN's electronic states, and only rVV10 has long-range dispersion. Nothing relaxes, so it's more than a desorption energy. It can't be measured."], "members": [{"member": "0°", "note": "Its own record lists doubts.", "r²SCAN": 5.96, "r²SCAN+rVV10": 6.03, "PBEsol": 6.04, "RPBE": 5.28, "HSE06": 5.8}, {"member": "25°", "note": "Its own record lists doubts.", "r²SCAN": 5.96, "r²SCAN+rVV10": 6.03, "PBEsol": 6.04, "RPBE": 5.28, "HSE06": 5.8}, {"member": "50°", "note": "Its own record lists doubts.", "r²SCAN": 5.96, "r²SCAN+rVV10": 6.03, "PBEsol": 6.04, "RPBE": 5.28, "HSE06": 5.8}], "agreement": {"margin": 0.1, "all methods": {"on_each_member's_sign": {"agree": 3, "disagree": 0}, "on_each_pair's_order": {"agree": 0, "disagree": 0, "too_close_to_tell": 3}}, "r²SCAN+rVV10 against r²SCAN": {"on_each_member's_sign": {"agree": 3, "disagree": 0}, "on_each_pair's_order": {"agree": 0, "disagree": 0, "too_close_to_tell": 3}, "mean_difference": 0.07, "mean_absolute_difference_as_percent_of_the_mean_size": 1.2, "mean_absolute_difference_in_changes_between_members_as_percent_of_their_mean_size": null}, "PBEsol against r²SCAN": {"on_each_member's_sign": {"agree": 3, "disagree": 0}, "on_each_pair's_order": {"agree": 0, "disagree": 0, "too_close_to_tell": 3}, "mean_difference": 0.08, "mean_absolute_difference_as_percent_of_the_mean_size": 1.3, "mean_absolute_difference_in_changes_between_members_as_percent_of_their_mean_size": null}, "RPBE against r²SCAN": {"on_each_member's_sign": {"agree": 3, "disagree": 0}, "on_each_pair's_order": {"agree": 0, "disagree": 0, "too_close_to_tell": 3}, "mean_difference": -0.68, "mean_absolute_difference_as_percent_of_the_mean_size": 11.4, "mean_absolute_difference_in_changes_between_members_as_percent_of_their_mean_size": null}, "HSE06 against r²SCAN": {"on_each_member's_sign": {"agree": 3, "disagree": 0}, "on_each_pair's_order": {"agree": 0, "disagree": 0, "too_close_to_tell": 3}, "mean_difference": -0.16, "mean_absolute_difference_as_percent_of_the_mean_size": 2.7, "mean_absolute_difference_in_changes_between_members_as_percent_of_their_mean_size": null}}}]}